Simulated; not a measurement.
{"formula": "Gd3CI3", "space_group": "P2_1/m", "property": "electric field gradients and quadrupole couplings", "method": {"name": "r²SCAN+rVV10", "program": "dft", "known_error": "In our tests on 74 crystals, none a known magnet or with a U, 83 quadrupole couplings lay typically 10% from the measured ones, but small ones can be far off, and in four salts with nearly degenerate d orbitals Fe's Mössbauer splittings were mostly 1.6 to 3 times too large."}, "notes": ["The gradients are for atoms at rest. Vzz is the tensor's principal value of largest size. A coupling is the size of eQVzz/h, for the isotope's tabulated quadrupole moment Q (Stone, IAEA, INDC(NDS)-0833, 2021). A site's number counts its element's sites in the structure's order.", "Spin–orbit coupling is left out, which can move the gradients at and beside Gd and I. In our tests it moved some heavy elements' by next to nothing, and Bi's in Bi₂Se₃ by over half.", "The gradient at Gd1, Gd2 and Gd3 is less sure than the known error says: in our tests on three metals, Gd's was 0.4 to 1.6 times the measured one.", "The gradients are those of the magnetic state, whose order, uneven filling of the orbitals or slight distortion can give a site a gradient or an asymmetry that the structure's symmetry forbids. Where it makes a site's atoms differ, the largest is given. An NQR line leaves out the hyperfine field of that order, which would split it.", "The remaining notes are on the crystal's structure and ground state.", "r²SCAN+rVV10 can choose the wrong magnetic order, or give one to a crystal that really has none."], "caution": "Some of these results are doubtful; see the notes after them.", "structure": {"cell": {"a": 8.653, "b": 3.926, "c": 11.819, "beta": 92.12}, "sites": [["Gd", "2e", 0.0837, 0.25, 0.4009], ["Gd", "2e", 0.1138, 0.25, 0.8206], ["Gd", "2e", 0.7034, 0.25, 0.3826], ["C", "2e", 0.1173, 0.25, 0.6173], ["I", "2e", 0.1481, 0.25, 0.1225], ["I", "2e", 0.6157, 0.25, 0.6345], ["I", "2e", 0.6173, 0.25, 0.1238]], "relaxed_in": "r²SCAN+rVV10", "starting_structure": "a calculated one from the Materials Project"}, "values": {"sites": {"Gd1": {"Vzz_1e21_V_per_m2": 9.56, "asymmetry": 0.1, "isotope": "155Gd", "quadrupole_coupling_size_MHz": 294, "highest_NQR_line_MHz": 147}, "Gd2": {"Vzz_1e21_V_per_m2": -5.7, "asymmetry": 0.72, "isotope": "155Gd", "quadrupole_coupling_size_MHz": 175, "highest_NQR_line_MHz": 94.8}, "Gd3": {"Vzz_1e21_V_per_m2": -9.01, "asymmetry": 0.49, "isotope": "155Gd", "quadrupole_coupling_size_MHz": 277, "highest_NQR_line_MHz": 144}, "C": {"Vzz_1e21_V_per_m2": 0.44, "asymmetry": 0.91}, "I1": {"Vzz_1e21_V_per_m2": 12.7, "asymmetry": 0.37, "Vzz_axis": "at 60° to its shortest bond (to Gd)", "isotope": "127I", "quadrupole_coupling_size_MHz": 211, "highest_NQR_line_MHz": 61.7}, "I2": {"Vzz_1e21_V_per_m2": 15.1, "asymmetry": 0.26, "Vzz_axis": "at 62° to its shortest bond (to Gd)", "isotope": "127I", "quadrupole_coupling_size_MHz": 251, "highest_NQR_line_MHz": 74.2}, "I3": {"Vzz_1e21_V_per_m2": 10.1, "asymmetry": 0.04, "Vzz_axis": "at 47° to its shortest bond (to Gd)", "isotope": "127I", "quadrupole_coupling_size_MHz": 167, "highest_NQR_line_MHz": 50.2}}}, "ground_state": {"method": "r²SCAN+rVV10", "program": "dft", "energy_above_hull_meV_per_atom": 0, "magnetic_order": "antiferromagnetic"}, "notes_on_the_results": {"notes": ["Where the asymmetry is near 1, Vzz's sign and axis say little.", "The remaining notes are on the crystal's structure and ground state.", "Learned potentials relaxed some other structures of this formula and put them higher, and DFT didn't calculate them, so one may still be lower.", "In r²SCAN+rVV10, a gap as narrow as this crystal's is often half the real one, or less."]}, "run_times": {"this_property": ["r²SCAN+rVV10 single point with electric field gradients, 4 runs (14 atoms, 120 k-points, spin-polarised): 2.7 to 52 min each on 16 vCPUs (AMD EPYC), summing to 1.9 h.", "r²SCAN+rVV10 single point, 2 runs (14 atoms, 120 k-points, spin-polarised): 57 to 62 min each on 16 vCPUs (AMD EPYC).", "Together these used 62 vCPU-hours."]}}